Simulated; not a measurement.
{"formula": "Fe3RhAl4", "space_group": "P4/mmm", "property": "orbital make-up of the electronic states", "method": {"name": "r²SCAN, with Löwdin's projections of the states", "program": "our DFT code", "known_error": "In our tests on 61 crystals, our DFT code and VASP agreed within 0.05 eV on a centre and 1 point on a share nine times in ten, but another choice of orbitals often changes a share by 10 to 60% of itself, and typically moves a centre by 0.1 eV, or by 0.3 for an early metal's d and 0.7 for a metal's p."}, "notes": ["Our DFT code projects the states on free atoms' orbitals, made orthogonal by Löwdin's method, and our own script averages over energy, so counts and shares are approximate.", "A shell's centre is the mean energy of the middle 80% of its filled states, over all its element's atoms, and its marks are the means around their 10% and 90% points. Its count includes its share of the bonds, so a formally empty shell has one too.", "Energies are from the Fermi level, and states are counted down to −12 eV, or −17 for Al 3p. A shell may have gaps between its marks, so its centre is a mean and needn't be a level. Weight in a distant band can pull a mark far out, and the centre too.", "Densities of states are of both spins, and are converged to about 5%, except beside narrow peaks and in dips. Those at the Fermi level are averaged over about 0.1 eV, so beside a steep edge they take in its tail.", "The rest of the states lies in shells that aren't named, such as most elements' outer s, or in no orbital, as between the atoms. Most metals' empty p shells aren't projected on, so their neighbours' counts and shares take in part of that weight.", "The remaining notes are on the crystal's structure and ground state.", "r²SCAN puts the magnetic metals Cr, Fe and Co too low in energy beside many of their compounds, so one that has been made can seem unstable, most of all where that element is among its competing phases.", "r²SCAN can give a metal moments that are too large, or that the real one lacks, and can choose the wrong order."], "values": {"filled_shells": {"Fe 3d": {"electrons_per_atom": 6.9, "centre_eV": -2.27, "lower_mark_eV": -4.2, "upper_mark_eV": -0.6}, "Rh 4d": {"electrons_per_atom": 8.5, "centre_eV": -3.29, "lower_mark_eV": -5.8, "upper_mark_eV": -1.4}, "Al 3p": {"electrons_per_atom": 2.3, "centre_eV": -4.14, "lower_mark_eV": -7.9, "upper_mark_eV": -1.2}}, "states_at_the_fermi_level_per_eV_per_atom": 0.26, "mean_states_per_eV_per_atom_in_ranges_from_the_fermi_level": {"−1.5 to 0 eV": 0.81, "−0.3 to 0 eV": 0.35, "0 to 0.3 eV": 0.18, "0 to 1.5 eV": 0.51}, "shares_at_the_fermi_level_percent": {"Fe 3d": 67, "Al 3p": 18, "Rh 4d": 7, "the rest": 8}, "states_at_the_fermi_level_per_eV_per_atom_of_its_element": {"Fe 3d": 0.46, "Rh 4d": 0.15, "Al 3p": 0.094}}, "structure": {"cell": {"a": 2.822, "c": 12.861}, "sites": [["Fe", "1a", 0, 0, 0], ["Fe", "2g", 0, 0, 0.2524], ["Rh", "1b", 0, 0, 0.5], ["Al", "2h", 0.5, 0.5, 0.1263], ["Al", "2h", 0.5, 0.5, 0.3767]], "relaxed_in": "r²SCAN", "starting_structure": "a calculated one from the Alexandria database"}, "ground_state": {"method": "r²SCAN", "program": "our DFT code", "energy_above_hull_meV_per_atom": 40, "magnetic_order": "antiferromagnetic"}, "notes_on_the_results": {"notes": ["Within 1.5 eV of the Fermi level the density of states, per eV and atom and averaged over about 0.1 eV, is highest (1.26) at −1.15 eV. Within 1.5 eV of the Fermi level it is lowest (0.16) at +0.20 eV.", "The remaining notes are on the crystal's structure and ground state.", "The search for the ground state also went on from the structure and moments of another calculation of this crystal, which had ended lower than its usual starts, and whose times aren't counted here. That calculation began from its own structure, in space group P4/mmm, which may have been a measured one."]}, "run_times": {"this_property": ["Our DFT code, r²SCAN single point with density of states (16 atoms, 243 k-points, 1,445-point k-mesh for the density of states, spin-polarised): 3.1 min on 4 vCPUs (Intel Xeon)."]}}